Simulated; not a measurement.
{"material": "amorphous La₂Hf₂O₇", "defect": "interstitial Ag", "method": "These results are calculated by density functional theory, in the hybrid HSE06 unless a key names another functional. The film is modelled by 6 periodic cells, with no surface, which were chosen from 8 for a low energy and a wide gap. First the learned potential PET-MAD-S 1.6 quenched them from the melt at about 80 K/ps, with springs to keep hot anions from pairing. r²SCAN then aged each by keeping whichever of over 100 local disturbances lowered it, and r²SCAN+rVV10 relaxed it to zero stress. Plain r²SCAN then relaxed its atoms once more. Each site is a random hollow of a cell. The film only relaxes about the defect, and isn't melted or annealed with it, so an impurity that was there during growth may be bonded otherwise. The search can move the defect by a bond or more, and to another place at each charge. Our plane-wave PAW DFT code relaxed each charge at fixed volume and spin, first in r²SCAN (500 eV) from distorted starts and from the neighbouring charges' structures, and then in HSE06 (450 eV) from the best of those, at Γ. Spin–orbit coupling and zero-point motion are left out. Charged cells have Kumagai and Oba's correction, and vertical levels that of Gake et al., both in our own code, with the film's dielectric constants from perturbation theory in r²SCAN, at Γ in one to three of its cells.", "known_error": "In our tests, mostly on vacancies, H and main-group guests in oxides and nitrides, a site's thermodynamic level in HSE06 moved by 0.05 eV in VASP at the same structures (root mean square), by 0.2 in a cell four times as large, and by 0.2 with 60% more starts, which moved a mean of six sites by 0.1. Most hardly moved, and a few by 1 eV or more. Those starts moved HSE06's vertical levels by 0.4 eV, and formation energies in both HSE06 and r²SCAN by 0.2, apart from two sites in Si₃N₄. Where we compared them, HSE06's gaps of such cells lay from about 1.5 eV under measured ones (SiO₂ and AlN) to about 1 over (Nb₂O₅), so whether a level near an edge is in a real film's gap isn't settled.", "check_against_measurements": "In HSE06, eleven vertical levels in amorphous oxides were 0.9 eV from measured absorption, photoemission and detrapping energies (root mean square), which misses our bar of 0.6, though an absorption also has the attraction that these leave out. The error in a change was 1.2 eV, against 2.1 for predicting none. HSE06's thermodynamic levels in two silicate glasses failed against redox potentials in melts: under 80% of pairs were in order, and changes were worse than predicting none. A melt compensates each charge and these cells don't, and the errors follow the defect's charge, by about 1 eV for each unit.", "definitions": "A level is the Fermi level at which two relaxed charges are equal in energy, whatever barrier lies between them. A vertical level keeps the atoms of its first charge, and has no attraction between electron and hole. Each method's edges are its own highest filled and lowest empty levels of the same cell with nothing added. They can be tail states, and they and the film's own traps can lie on the miscoordinated atoms that a fast quench leaves. U is the level at which a charge gains an electron less that at which it loses one. It is given only at sites where every carrier is on or beside the defect, and the spin on the Ag changes in both steps with no bond between anions made or broken, so its mean needn't be the difference of the mean levels. A carrier counts as spread if under about half of it lies in a sphere of 15 atoms' volume. So small a cell can't hold a shallow, hydrogen-like state. A state with no unpaired electron is spin-restricted. Each method has its own state of each charge, which is the lowest that it found, except that one with a spread carrier has to be 0.7 eV lower to count, and one with a carrier trapped elsewhere 0.5 eV. Charges that weren't tried can be lower, as the film itself can trap further carriers. A bond is any contact within 0.45 Å of the covalent radii's sum that no third atom bridges at over 80°. Formation energies have the Fermi level at the method's own valence edge, and exchange atoms with fcc Ag. They leave out what the glass itself gained, where undoing the defect shows a gain. If the Ag held all the change, its formal valence would be the charge. An atom's spin or share is that in its Voronoi cell.", "charges_tried": ["+3", "+2", "+1", "0", "−1"], "site": "1 of 6", "place_angstrom": [8.04, 4.39, 1.84], "the_host_cells_atoms_by_number_of_bonds_in_r2scan": {"Hf": {"6": 19, "7": 1}, "La": {"5": 1, "6": 3, "7": 10, "8": 6}, "O": {"3": 19, "4": 50, "5": 1}}, "structure_before_relaxing_made_from_the_r2scan_host": {"lattice_angstrom": [[11.608, 0.095, 0.041], [0.098, 11.899, -0.053], [0.039, -0.054, 11.783]], "positions_angstrom": {"Hf1": [2.3, 10.76, 7.06], "Hf2": [0.79, 4.84, 4.9], "Hf3": [5.36, 8.16, 6.42], "Hf4": [9.33, 5.96, 0.59], "Hf5": [12.0, 3.34, 2.04], "Hf6": [7.18, 4.64, 6.72], "Hf7": [10.53, 9.94, 8.45], "Hf8": [11.01, 7.3, 10.28], "Hf9": [6.46, 11.43, 2.83], "Hf10": [2.31, 1.45, 9.1], "Hf11": [8.48, 4.21, 9.74], "Hf12": [7.86, 10.2, 6.38], "Hf13": [11.11, 9.93, 4.59], "Hf14": [5.86, 2.86, 3.51], "Hf15": [9.37, 4.67, 3.54], "Hf16": [5.29, 5.91, 8.94], "Hf17": [5.64, 5.4, 0.43], "Hf18": [10.75, 1.04, 11.01], "Hf19": [11.95, 11.83, 1.99], "Hf20": [5.27, 2.53, 9.49], "La21": [11.95, 7.47, 2.62], "La22": [5.07, 8.8, 0.74], "La23": [3.11, 9.66, 3.96], "La24": [3.27, 1.43, 1.13], "La25": [8.85, 1.22, 4.67], "La26": [11.21, 3.37, 7.79], "La27": [3.75, 5.93, 3.11], "La28": [5.24, 10.35, 9.31], "La29": [2.32, 4.95, -1.04], "La30": [9.91, 7.21, 6.02], "La31": [0.83, 1.23, 5.16], "La32": [8.38, 0.95, 8.76], "La33": [7.75, 7.97, 9.56], "La34": [5.32, 0.71, 6.45], "La35": [3.8, 4.11, 6.44], "La36": [8.78, 10.27, 12.15], "La37": [7.78, 2.22, 0.89], "La38": [1.71, 7.23, 7.32], "La39": [1.63, 10.26, 10.71], "La40": [7.38, 8.02, 3.5], "O41": [5.92, 3.92, 1.78], "O42": [-0.69, 1.63, 12.9], "O43": [8.58, 3.53, 7.79], "O44": [11.54, 5.56, 6.75], "O45": [3.67, 5.67, 0.75], "O46": [4.19, 15.46, 3.96], "O47": [1.38, 4.94, 2.91], "O48": [5.87, 10.18, 6.88], "O49": [4.84, 4.4, 10.46], "O50": [3.82, 1.71, 10.62], "O51": [5.62, 1.35, 1.9], "O52": [7.48, 5.73, 8.66], "O53": [8.1, 0.23, 2.09], "O54": [2.48, 5.85, 5.37], "O55": [5.7, 3.97, 8.1], "O56": [7.17, 2.68, 10.26], "O57": [1.06, -1.17, 5.42], "O58": [7.46, 10.51, 4.42], "O59": [8.72, 0.52, 11.18], "O60": [1.48, 3.27, 9.17], "O61": [9.97, 2.69, 9.98], "O62": [3.13, 11.29, 8.85], "O63": [11.04, 11.21, 0.35], "O64": [1.2, 12.61, 10.5], "O65": [1.77, 3.29, 0.6], "O66": [10.79, 6.0, 4.16], "O67": [0.92, 9.56, 8.04], "O68": [3.4, 5.74, 8.36], "O69": [8.04, 3.09, 3.33], "O70": [9.97, 9.96, 6.36], "O71": [3.36, 8.91, 6.64], "O72": [5.82, 6.83, 1.88], "O73": [8.41, 5.35, 5.27], "O74": [10.23, 4.37, 1.59], "O75": [0.47, -2.08, 2.81], "O76": [10.11, 7.82, 8.42], "O77": [3.9, 2.15, 7.91], "O78": [10.5, -0.09, 9.21], "O79": [8.98, 7.74, 11.55], "O80": [10.99, 9.3, 10.36], "O81": [1.21, 6.81, 9.69], "O82": [12.95, 1.63, 2.8], "O83": [5.53, 7.96, 8.49], "O84": [10.8, 11.91, 3.81], "O85": [3.54, 11.6, 5.65], "O86": [11.29, 6.77, 0.47], "O87": [1.33, 0.75, 7.48], "O88": [7.07, 9.62, 1.88], "O89": [7.77, 0.34, 6.58], "O90": [7.76, 4.86, -0.12], "O91": [0.42, 8.12, 5.25], "O92": [6.01, 0.71, 8.83], "O93": [3.73, 9.47, 10.88], "O94": [9.95, 5.5, 10.23], "O95": [1.49, 3.3, 5.99], "O96": [6.71, 9.75, -0.85], "O97": [11.01, 3.4, 4.01], "O98": [6.22, 1.01, 4.32], "O99": [8.61, 6.21, 2.43], "O100": [5.6, 6.07, 6.63], "O101": [8.39, 10.16, 8.48], "O102": [2.1, 11.41, 1.05], "O103": [6.24, 3.32, 5.58], "O104": [7.49, 8.18, 6.09], "O105": [-1.85, 8.52, 3.77], "O106": [2.62, 7.84, 2.62], "O107": [5.87, 6.81, 10.77], "O108": [10.42, 1.79, 6.3], "O109": [4.63, 10.61, 2.49], "O110": [5.01, 8.07, 4.44], "Ag111": [8.04, 4.39, 1.84]}}, "gap_in_hse06_ev": 5.25, "gap_in_r2scan_ev": 4.15, "levels": [{"charges": "+3/+2", "above_valence_edge_in_hse06_ev": 1.21, "below_conduction_edge_in_hse06_ev": 4.03, "above_valence_edge_in_r2scan_ev": 0.35}, {"charges": "+2/+1", "above_valence_edge_in_hse06_ev": 0.54, "below_conduction_edge_in_hse06_ev": 4.71, "above_valence_edge_in_r2scan_ev": -0.11}, {"charges": "+1/0", "above_valence_edge_in_hse06_ev": 3.58, "below_conduction_edge_in_hse06_ev": 1.67, "above_valence_edge_in_r2scan_ev": 2.7}, {"charges": "0/−1", "above_valence_edge_in_hse06_ev": 3.44, "below_conduction_edge_in_hse06_ev": 1.81, "above_valence_edge_in_r2scan_ev": 2.63}, {"charges": "+3/+1", "above_valence_edge_in_hse06_ev": 0.87, "below_conduction_edge_in_hse06_ev": 4.37, "above_valence_edge_in_r2scan_ev": 0.12}, {"charges": "+1/−1", "above_valence_edge_in_hse06_ev": 3.51, "below_conduction_edge_in_hse06_ev": 1.74, "above_valence_edge_in_r2scan_ev": 2.67}], "vertical_levels": [{"from_charge": "+3", "to_charge": "+2", "above_valence_edge_in_hse06_ev": 4.95, "below_conduction_edge_in_hse06_ev": 0.29}, {"from_charge": "+2", "to_charge": "+1", "above_valence_edge_in_hse06_ev": 1.96, "below_conduction_edge_in_hse06_ev": 3.28}, {"from_charge": "+1", "to_charge": "0", "above_valence_edge_in_hse06_ev": 4.95, "below_conduction_edge_in_hse06_ev": 0.3}, {"from_charge": "0", "to_charge": "+1", "above_valence_edge_in_hse06_ev": 2.38, "below_conduction_edge_in_hse06_ev": 2.87}, {"from_charge": "0", "to_charge": "−1", "above_valence_edge_in_hse06_ev": 4.39, "below_conduction_edge_in_hse06_ev": 0.85}, {"from_charge": "−1", "to_charge": "0", "above_valence_edge_in_hse06_ev": 2.4, "below_conduction_edge_in_hse06_ev": 2.84}], "u_by_charge_in_hse06_ev": {"+1": 3.04, "0": -0.14}, "states_in_hse06": [{"charge": "+3", "unpaired_electrons": 0, "carriers": "on or beside the defect", "lowest_of_the_charges_tried_at_fermi_levels": "below 0.87 eV", "formation_energy_in_r2scan_ev": 0.12, "correction_included_in_hse06_ev": 1.28, "bonds_of_the_added_Ag": "O at 2.14, O at 2.16, O at 2.50, O at 2.54, La at 2.99, La at 3.03 Å", "new_bonds_between_anions": ["O41–O72 at 1.44 Å"], "other_minima": [{"uncorrected_energy_over_this_in_hse06_ev": 0.63, "unpaired_electrons": 2, "carriers": "some trapped elsewhere in the film"}, {"uncorrected_energy_over_this_in_hse06_ev": 0.65, "unpaired_electrons": 0}, {"uncorrected_energy_over_this_in_hse06_ev": 0.68, "unpaired_electrons": 0}], "unpaired_electrons_tried_in_either_method": [0, 2], "starts": {"HSE06": 4, "r²SCAN": 26}, "largest_force_ev_per_angstrom": 0.02, "relaxed_positions_of_atoms_that_moved_over_0.15_angstrom": {"Hf6": [7.23, 4.46, 6.79], "Hf9": [6.43, 11.23, 2.85], "Hf17": [5.58, 5.09, 0.34], "La21": [11.76, 7.56, 2.66], "La22": [5.13, 8.69, 0.62], "La24": [3.05, 1.48, 0.96], "La25": [8.95, 1.45, 4.81], "La27": [3.37, 5.81, 2.99], "La35": [3.63, 4.11, 6.54], "La37": [8.07, 2.31, 0.8], "La40": [7.54, 8.14, 3.56], "O41": [5.89, 5.48, 2.45], "O46": [4.4, 15.75, 4.14], "O47": [1.23, 4.86, 2.93], "O50": [3.89, 1.56, 10.55], "O51": [5.67, 3.05, 1.42], "O53": [7.63, 0.31, 1.81], "O72": [6.06, 6.73, 1.77], "O97": [10.85, 3.4, 4.01], "O98": [5.62, 1.07, 3.81], "O99": [8.71, 6.37, 2.44], "O103": [6.57, 2.99, 5.58], "O106": [2.46, 7.84, 2.65], "O107": [5.85, 6.62, 10.79], "O109": [4.64, 10.55, 2.3], "Ag111": [5.94, 5.82, 4.58]}}, {"charge": "+2", "unpaired_electrons": 1, "carriers": "on or beside the defect", "formation_energy_in_r2scan_ev": 0.47, "correction_included_in_hse06_ev": 0.67, "bonds_of_the_added_Ag": "O at 2.17, O at 2.18, O at 2.22, O at 2.43 Å", "atoms_with_most_spin": [{"atom": "O110", "spin": 0.37, "from_the_added_atom_angstrom": 2.2, "bonds": "Hf at 2.07, Ag at 2.17, La at 2.55, La at 3.10 Å"}, {"atom": "Ag111", "spin": 0.31}, {"atom": "O100", "spin": 0.15, "from_the_added_atom_angstrom": 2.2, "bonds": "Hf at 2.17, Ag at 2.18, Hf at 2.20, Hf at 2.62, La at 2.67 Å"}, {"atom": "O72", "spin": 0.12, "from_the_added_atom_angstrom": 2.2, "bonds": "Hf at 2.08, Ag at 2.22, La at 2.62, La at 2.74, La at 2.90 Å"}], "other_minima": [{"uncorrected_energy_over_this_in_hse06_ev": 0.09, "unpaired_electrons": 1}], "unpaired_electrons_tried_in_either_method": [1], "starts": {"HSE06": 2, "r²SCAN": 21}, "largest_force_ev_per_angstrom": 0.028, "relaxed_positions_of_atoms_that_moved_over_0.15_angstrom": {"Hf1": [2.39, 10.68, 6.96], "Hf5": [11.84, 3.35, 2.03], "Hf14": [5.83, 2.74, 3.39], "Hf17": [5.6, 5.16, 0.47], "Hf19": [11.78, 11.87, 2.06], "La21": [11.66, 7.55, 2.67], "La22": [5.25, 8.64, 0.7], "La23": [2.84, 9.93, 3.51], "La24": [3.07, 1.44, 1.04], "La25": [8.84, 1.42, 4.78], "La27": [3.32, 5.93, 2.94], "La37": [8.14, 2.38, 0.8], "La39": [1.73, 10.24, 10.88], "La40": [7.53, 8.21, 3.55], "O41": [5.95, 3.4, 1.43], "O42": [-0.84, 1.61, 12.9], "O46": [4.47, 15.86, 3.93], "O47": [1.18, 4.9, 2.92], "O50": [3.9, 1.57, 10.58], "O51": [4.86, 1.17, 2.47], "O53": [7.69, 0.36, 1.83], "O58": [7.32, 10.45, 4.47], "O64": [1.36, 12.56, 10.64], "O65": [1.6, 3.31, 0.58], "O67": [0.94, 9.52, 7.87], "O69": [7.93, 3.18, 3.28], "O72": [5.78, 6.38, 2.15], "O73": [8.26, 5.36, 5.24], "O74": [10.04, 4.32, 1.56], "O75": [0.24, -2.06, 2.84], "O80": [11.24, 9.29, 10.33], "O81": [1.19, 6.67, 9.63], "O82": [12.78, 1.67, 2.81], "O84": [10.67, 11.95, 3.88], "O85": [3.68, 11.46, 5.56], "O87": [1.45, 0.67, 7.41], "O93": [3.85, 9.54, 11.07], "O97": [10.82, 3.42, 4.02], "O98": [6.47, 1.03, 4.33], "O99": [8.72, 6.39, 2.4], "O100": [5.63, 6.02, 6.45], "O102": [2.05, 11.31, 1.37], "O103": [6.23, 3.17, 5.67], "O106": [2.34, 7.92, 2.58], "O107": [5.88, 6.68, 10.89], "O109": [4.74, 10.28, 2.4], "O110": [5.18, 7.88, 4.47], "Ag111": [5.89, 5.84, 4.3]}}, {"charge": "+1", "unpaired_electrons": 0, "carriers": "on or beside the defect", "lowest_of_the_charges_tried_at_fermi_levels": "above 0.87 eV and below 3.51 eV", "formation_energy_in_r2scan_ev": 0.36, "correction_included_in_hse06_ev": 0.28, "bonds_of_the_added_Ag": "O at 2.37, O at 2.41, O at 2.52, La at 2.97 Å", "other_minima": [{"uncorrected_energy_over_this_in_hse06_ev": 0.11, "unpaired_electrons": 0}], "unpaired_electrons_tried_in_either_method": [0, 2], "starts": {"HSE06": 3, "r²SCAN": 16}, "largest_force_ev_per_angstrom": 0.019, "relaxed_positions_of_atoms_that_moved_over_0.15_angstrom": {"Hf14": [5.84, 2.75, 3.39], "Hf17": [5.61, 5.24, 0.43], "La21": [11.75, 7.53, 2.66], "La22": [5.19, 8.69, 0.71], "La24": [3.07, 1.44, 1.04], "La27": [3.44, 5.91, 2.97], "La37": [8.14, 2.4, 0.83], "La40": [7.47, 8.22, 3.54], "O41": [6.0, 3.52, 1.47], "O45": [3.63, 5.51, 0.71], "O46": [4.42, 15.79, 3.93], "O47": [1.23, 4.9, 2.91], "O51": [4.97, 1.2, 2.35], "O53": [7.76, 0.38, 1.9], "O65": [1.59, 3.31, 0.55], "O72": [5.77, 6.55, 2.0], "O74": [10.05, 4.33, 1.57], "O75": [0.26, -2.09, 2.81], "O80": [11.15, 9.3, 10.34], "O98": [6.41, 1.03, 4.35], "O99": [8.67, 6.36, 2.43], "O106": [2.41, 7.87, 2.63], "O109": [4.69, 10.32, 2.51], "Ag111": [6.15, 5.62, 4.14]}}, {"charge": "0", "unpaired_electrons": 1, "carriers": "on or beside the defect", "formation_energy_in_r2scan_ev": 3.05, "bonds_of_the_added_Ag": "O at 2.53, O at 2.54, Hf at 2.93, La at 2.94, La at 2.99 Å", "atoms_with_most_spin": [{"atom": "Ag111", "spin": 0.41}, {"atom": "Hf14", "spin": 0.1, "from_the_added_atom_angstrom": 2.9, "bonds": "O at 1.95, O at 2.06, O at 2.07, O at 2.20, O at 2.26, O at 2.27, Ag at 2.93 Å"}], "unpaired_electrons_tried_in_either_method": [1], "starts": {"HSE06": 1, "r²SCAN": 14}, "largest_force_ev_per_angstrom": 0.019, "relaxed_positions_of_atoms_that_moved_over_0.15_angstrom": {"La27": [3.55, 5.74, 2.91], "La40": [7.5, 8.22, 3.47], "O41": [5.71, 3.87, 1.72], "O45": [3.64, 5.77, 0.61], "O46": [4.06, 15.22, 3.97], "O110": [5.16, 8.19, 4.45], "Ag111": [6.23, 5.68, 4.24]}}, {"charge": "−1", "unpaired_electrons": 0, "carriers": "on or beside the defect", "lowest_of_the_charges_tried_at_fermi_levels": "above 3.51 eV", "formation_energy_in_r2scan_ev": 5.69, "correction_included_in_hse06_ev": -0.15, "bonds_of_the_added_Ag": "Hf at 2.81, Hf at 2.88, La at 2.93, La at 2.99, Hf at 3.22 Å", "unpaired_electrons_tried_in_either_method": [0], "starts": {"HSE06": 1, "r²SCAN": 12}, "largest_force_ev_per_angstrom": 0.027, "relaxed_positions_of_atoms_that_moved_over_0.15_angstrom": {"La27": [3.59, 5.76, 2.94], "La40": [7.48, 8.2, 3.47], "O41": [5.67, 3.87, 1.72], "O43": [8.5, 3.43, 7.87], "O45": [3.62, 5.76, 0.62], "O46": [4.06, 15.17, 3.99], "O73": [8.75, 5.09, 5.55], "O103": [6.19, 3.08, 5.76], "O110": [5.14, 8.27, 4.46], "Ag111": [6.31, 5.6, 4.17]}}]}